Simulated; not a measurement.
{"formula": "Cu2NiSn", "space_group": "P4/mmm", "property": "relaxed structure and formation energy", "method": {"name": "r²SCAN", "program": "dft", "known_error": "On alloys and other crystals with few anions or none in our tests, it missed measured formation enthalpies by 0.05 eV per atom and volumes by 1.5% on average. Its competing phases and elements may have used any of our builds. Put on one zero, their energies agreed within 0.13 meV per atom in nine of ten, but about one magnetic run in fifty ended in another state."}, "notes": ["A learned potential took the relaxation's first steps, and DFT finished it. No distortion of lower symmetry was looked for, except any that an order of spins or orbitals brings, so the crystal may be unstable against one.", "The values with spin–orbit coupling rest on a further run, with no atom moved. All the others leave it out.", "The hull is built from a list of measured and predicted phases of these elements, in the same method. Most of those were relaxed by a learned potential and then loosely by DFT, which in a few left the potential's cell as it was.", "In our tests the cohesive energies of 22 transition metals missed by 0.4 eV per atom on average, and a compound carries its elements' errors in proportion.", "The states at the Fermi level are averaged over about 0.1 eV.", "The formation energy is relative to fcc Cu, ferromagnetic fcc Ni and grey Sn.", "r²SCAN puts grey tin, the reference for Sn, about 0.1 eV per atom too far below white tin, the metal (against the real difference in Mehl et al., arXiv:2010.07168). So a metal's formation energy can be about 0.1 eV too high for each Sn atom, as our fit to measured intermetallics also finds, with a wide scatter. That changes its energy above the hull only where elemental Sn is a competing phase."], "structure": {"cell": {"a": 3.703, "c": 3.919}, "sites": [["Cu", "2e", 0, 0.5, 0.5], ["Ni", "1a", 0, 0, 0], ["Sn", "1c", 0.5, 0.5, 0]], "relaxed_in": "r²SCAN", "before_relaxation": {"source": "a calculated one from the Alexandria database", "space_group": "P4/mmm", "cell": {"a": 3.733, "c": 4}, "sites": [["Cu", "2e", 0, 0.5, 0.5], ["Ni", "1a", 0, 0, 0], ["Sn", "1c", 0.5, 0.5, 0]]}}, "values": {"formation_energy_eV_per_atom": -0.001, "energy_above_hull_meV_per_atom": 107, "cohesive_energy_eV_per_atom": 3.93, "band_gap_eV": 0.0, "states_at_fermi_level_per_eV_per_atom": 0.4, "unenhanced_sommerfeld_coefficient_mJ_per_K2_per_mol_of_atoms": 0.95, "density_g_per_cm3": 9.41, "volume_Å3_per_atom": 13.43, "magnetic_order": "none", "formation_energy_with_spin_orbit_eV_per_atom": 0.0, "band_gap_with_spin_orbit_eV": 0.0, "states_at_fermi_level_with_spin_orbit_per_eV_per_atom": 0.4, "dimensions_of_bonding": 3, "is_polar": false, "nearest_neighbours_Å": {"Cu–Cu": 2.62, "Ni–Sn": 2.62}, "neighbours": {"Cu": "4 Cu at 2.62 Å, 4 Ni at 2.70 Å and 4 Sn at 2.70 Å [cuboctahedron]", "Ni": "4 Sn at 2.62 Å and 8 Cu at 2.70 Å [cuboctahedron]", "Sn": "4 Ni at 2.62 Å and 8 Cu at 2.70 Å [cuboctahedron]"}, "shortest_distances_of_other_pairs_Å": {"Ni–Ni": 3.7, "Sn–Sn": 3.7}, "lowest_mixture_of_other_formulas": [{"formula": "Cu", "share_of_atoms": 0.453}, {"formula": "Ni6Sn5", "space_group": "C2/c", "share_of_atoms": 0.344, "formation_energy_eV_per_atom": -0.226, "structure_is_from": "our own calculations"}, {"formula": "Ni4Cu3Sn6", "space_group": "Cm", "share_of_atoms": 0.203, "formation_energy_eV_per_atom": -0.147, "structure_is_from": "our own calculations"}], "energy_above_that_mixture_meV_per_atom": 107}, "measured": ["Measured on Cu2NiSn (alloy, Fm-3m): formation enthalpy -56.39 kJ/mol (298 K, tin solution drop calorimetry).", "Measured on Cu2NiSn (alloy, Fm-3m): formation enthalpy -56.39 kJ/mol, or -0.1461 eV/atom (298 K, tin solution drop calorimetry).", "Measured on Cu2NiSn (Fm-3m): volume 13.26 Å³/atom (diffraction)."], "notes_on_the_results": {"notes": ["Another structure of this formula, one from the Materials Project in space group Fm-3m, lies 77 meV per atom above the crystal.", "No lower state came from starting with parallel or opposed spins."]}, "run_times": {"relaxation_and_ground_state": ["The learned potential PET-OMat, first guess at the structure, which DFT may not use (4 atoms): 9 s on 4 vCPUs (AMD EPYC).", "r²SCAN single point, 11 runs: from 6 s (4 atoms, 588 k-points, light settings) to 32 s (8 atoms, 320 k-points, spin-polarised, light settings) on 4 vCPUs (Intel Xeon), summing to 2.4 min.", "r²SCAN relaxation (4 atoms, 686 k-points, 5 steps): 19 s on 4 vCPUs (Intel Xeon).", "r²SCAN relaxation (4 atoms, 3,920 k-points, 5 steps): 12 s on 16 vCPUs (Intel Xeon).", "r²SCAN single point with band energies (4 atoms, 810 k-points, bands at 354 k-points): 18 s on 4 vCPUs (Intel Xeon).", "r²SCAN single point with density of states (4 atoms, 2,662 k-points): 17 s on 4 vCPUs (Intel Xeon).", "r²SCAN+SOC single point with density of states (4 atoms, 2,662 k-points): 19 s on 16 vCPUs (Intel Xeon).", "Together these used 22 vCPU-minutes."]}}